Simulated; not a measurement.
{"formula": "LiPrO2", "space_group": "P2_1/c", "property": "point defect", "of": {"defect": "Pr on Li's site"}, "method": {"name": "HSE06 supercell at one k-point, with the atoms held where r²SCAN left them after a search in PBEsol, and corrected for its size, with the 4f electrons of Pr held in the core, as many as Pr³⁺ has, with a higher spin's energy counted from its closed shell's by a second code", "program": "VASP 6.6.1, with our DFT code for the band gap and the permittivities, our DFT code for the energy of a higher spin against its closed shell, and pydefect 0.10.1 for the correction", "known_error": "This sort of defect wasn't checked systematically, but donors' levels deeper than 0.1 eV were 0.3 eV from measured ones on average, and anion vacancies' 0.5 eV; any level at which the 4f shell of Pr gains or loses an electron is missing, and so is any charge that needs one. None of those checks against measurement had a state whose energy was counted from its closed shell's by a second code, as one is here."}, "notes": ["Charges from +2 to −4 were calculated, in a supercell of 64 atoms whose images lie 9.5 Å apart. There, at one mean-value k-point, away from Γ, VASP relaxed 28 defect structures with PBEsol, and then, with r²SCAN, the best at each charge that the defect held. A relaxation stops, often at its first step in the second functional, once it is predicted to gain under 4 meV more in the first or 8 meV in the second, and that gain is counted. One that runs out of steps may have up to 50 meV left. The size correction (after Kumagai and Oba) uses a static permittivity of 15.1 to 19.5 by axis.", "The remaining notes are on the crystal's structure and ground state.", "Pr is calculated as trivalent, with its 4f electrons held in the core, so their moment and levels are left out. Its PAW file is pslibrary's, regenerated with an added f projector that was set by agreement with VASP.", "Pr's filled 4f level can really lie above the anions' bands, and narrow the gap greatly.", "The gap in r²SCAN is usually too narrow, unless a real 4f level lies inside it."], "caution": "Some of these results are doubtful; see the notes after them.", "structure": {"cell": {"a": 5.813, "b": 6.146, "c": 5.827, "beta": 102.26}, "sites": [["Li", "4e", 0.1638, 0.1418, 0.1888], ["Pr", "4e", 0.2989, 0.57, 0.1984], ["O", "4e", 0.0733, 0.6305, 0.7961], ["O", "4e", 0.4084, 0.2386, 0.9838]], "relaxed_in": "r²SCAN", "starting_structure": "a calculated one from the Materials Project"}, "values": {"host_band_gap_eV": 4.96, "stable_charges": [2, 1, 0, -1, -2], "transition_levels": [{"charges": "+2/+1", "above_valence_band_eV": 4.04, "below_conduction_band_eV": 0.91}, {"charges": "+1/0", "above_valence_band_eV": 4.3, "below_conduction_band_eV": 0.65}, {"charges": "0/-1", "above_valence_band_eV": 4.56, "below_conduction_band_eV": 0.4}, {"charges": "-1/-2", "above_valence_band_eV": 4.83, "below_conduction_band_eV": 0.13}]}, "ground_state": {"method": "r²SCAN", "program": "our DFT code", "energy_above_hull_meV_per_atom": 0, "magnetic_order_without_4f_moments": "none"}, "notes_on_the_results": {"notes": ["VASP then ran HSE06 on six of the defect's structures and on the perfect cell, with the atoms held. Those are the states that were stable in r²SCAN or might become so, and the hybrid hasn't tested any other charge. The valence-band top is the perfect cell's highest level, moved by r²SCAN's step from its k-point to the true top, and the gap of 5.0 eV is HSE06's by our DFT code. The 4f electrons of Pr are held in the core, so any band edge, level or trapping that they would bring is left out.", "As the Fermi level rises through the gap, the defect's charge goes from +2 to +1, then 0, then −1, then −2. (+2/+1) lies 4.04 eV above the valence-band top and 0.91 eV below the conduction-band bottom. (+1/0) lies 4.30 eV above the valence-band top and 0.65 eV below the conduction-band bottom. (0/−1) lies 4.56 eV above the valence-band top and 0.40 eV below the conduction-band bottom. (−1/−2) lies 4.83 eV above the valence-band top and 0.13 eV below the conduction-band bottom.", "Counting from the valence-band top, the study from r²SCAN's energies, in the same gap, has (+2/+1) at 4.02 eV; (+1/0) at 4.31 eV; (0/−1) at 4.55 eV; (−1/−2) at 4.87 eV. Not all of that study's levels are settled.", "At a charge of +2, it has 5 O at 2.21 to 2.47 Å, where Li had 4 O at 1.90 to 2.13 Å, and lies 0.5 Å off the site. At a charge of +1, with one unpaired electron and 44% of the atoms' spin on one Pr, it has 5 O at 2.21 to 2.53 Å, where Li had 4 O at 1.90 to 2.13 Å, and lies 0.5 Å off the site. At a charge of 0, with two unpaired electrons and 37% of the atoms' spin on two Pr, it has 5 O at 2.26 to 2.54 Å, where Li had 4 O at 1.90 to 2.13 Å, and lies 0.5 Å off the site. At a charge of −1, with one unpaired electron and 57% of the atoms' spin on two Pr, it has 5 O at 2.26 to 2.71 Å and 1 Li at 2.70 Å, where Li had 4 O at 1.90 to 2.13 Å, and lies 0.7 Å off the site. At a charge of −2, with two unpaired electrons and 42% of the atoms' spin on three Pr, it has 5 O at 2.29 to 2.67 Å and 1 Li at 2.71 Å, where Li had 4 O at 1.90 to 2.13 Å, and lies 0.6 Å off the site.", "Where a closed shell's last filled and first empty orbitals lay close in energy and were at least partly localised, our DFT code relaxed it in r²SCAN both without spin and as a triplet. For the charge of 0, where they lay 0.54 eV apart, the triplet was then relaxed in VASP too, and there it lies 0.03 eV higher than the closed shell. So the spin at 0 is unsure in r²SCAN. For the charge of −2, where they lay 0.44 eV apart, the triplet was then relaxed in VASP too, and there it lies 0.24 eV higher than the closed shell once the spread carriers have moved with the band edges (0.02 eV higher before). So the spin at −2 is unsure in r²SCAN. Our DFT code then ran HSE06 on both spins, each held at its own structure in r²SCAN. The higher spin's energy is VASP's for the closed shell plus our DFT code's difference, and its atoms' spins are our DFT code's, by Hirshfeld's partition. In HSE06 the triplet at 0 is 0.01 eV lower than the closed shell, and takes its place. That is too near for HSE06 to settle the spin. In HSE06 the triplet at −2 is 0.04 eV lower than the closed shell, and takes its place. That is too near for HSE06 to settle the spin. No state with opposed spins and no net moment was sought.", "That near the conduction-band bottom, and at so high a charge, (−1/−2) may not lie in the gap at all, given the error of the correction for the cell's size.", "Each charge's spin was chosen at a k-point that splits degenerate levels, and in PBEsol unless another came close there or a triplet was run as above, so a higher one may be the true one. Only the nearest neighbours are listed, so longer bonds may be left out.", "In the study in r²SCAN, the last electron at a charge of −2 is bound hardly more deeply, if at all, than one that traps itself in the perfect crystal, which gains perhaps 0.24 eV with its self-interaction avoided. So it may belong or pass to the host, and that charge may not be stable. HSE06 often makes so wide a gap too narrow, by a few tenths of an eV or, in the widest, by over 2 eV, so levels may lie further from one edge or both than is given, and one just inside the true gap may be missed.", "The remaining notes are on the crystal's structure and ground state.", "Learned potentials relaxed some other structures of this formula and put them higher, and DFT didn't calculate them, so one may still be lower."]}, "run_times": {"this_property": ["Our DFT code, r²SCAN single point (16 atoms, 48 k-points): 10 s on 4 vCPUs (AMD EPYC).", "Our DFT code, HSE06 single point with band energies (16 atoms, 30 k-points, bands at 3 k-points): 73 s on 16 vCPUs (AMD EPYC).", "Our DFT code, r²SCAN single point with band energies (16 atoms, 90 k-points, bands at 4 k-points): 12 s on 4 vCPUs (AMD EPYC).", "Our DFT code, r²SCAN DFPT Γ-point phonons, permittivity and Born charges with their ground state (16 atoms, 48 k-points, 4×4×4 k-mesh for the field's response in a reduced basis, 128-point k-mesh for the sum of the electric susceptibility): 4.5 min on 16 vCPUs (AMD EPYC).", "pydefect, finite-size charge corrections, 37 runs: 1 to 3 s each on 4 vCPUs (AMD EPYC), summing to 78 s.", "Our DFT code, r²SCAN relaxation of a supercell's atoms, to compare its spins, 4 runs (64 atoms, 1 k-point): from 29 s (2 steps) to 10 min (spin-polarised, 5 steps) on 4 vCPUs, summing to 21 min.", "Our DFT code, HSE06 single point of a supercell, to compare its spins, 4 runs (64 atoms, 1 k-point): from 2.8 min to 5.6 min (spin-polarised) on 4 vCPUs (Intel Xeon), summing to 14 min.", "Its runs, timed or not, include those on the perfect crystal, and the semilocal search for the defect's structures."]}}